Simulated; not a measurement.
{"formula": "Ca2MgIrO6", "space_group": "C2/m", "property": "relaxed structure and formation energy", "method": {"name": "r²SCAN", "program": "dft", "known_error": "On oxides and halides in our tests, it missed measured formation enthalpies by 0.07 eV per atom and volumes by 1% on average. Its competing phases and elements may have used one too. Put on one zero, their energies agreed within 0.13 meV per atom in nine of ten, but about one magnetic run in fifty ended in another state."}, "notes": ["A learned potential took the relaxation's first steps, and DFT finished it. No distortion of lower symmetry was looked for, except any that an order of spins or orbitals brings, so the crystal may be unstable against one.", "The values with spin–orbit coupling rest on a further run, with no atom moved and the spins started along c. All the others leave it out.", "The hull is built from a list of measured and predicted phases of these elements, in the same method. Most of those were relaxed by a learned potential and then loosely by DFT, which in a few left the potential's cell as it was.", "In our tests the cohesive energies of 22 transition metals missed by 0.4 eV per atom on average, and a compound carries its elements' errors in proportion.", "A label such as O1 counts that element's sites, in the structure's order.", "The formation energy is relative to fcc Ca, hcp Mg, fcc Ir and O₂ molecules.", "Its gap is called direct or indirect in the zone of the magnetic cell, which is twice as large as the crystal's primitive cell and folds its bands.", "The magnetic orders were compared without spin–orbit coupling, which is strong on Ir, and can change which is lowest.", "r²SCAN can choose the wrong magnetic order, or give one to a crystal that really has none."], "caution": "Some of these results are doubtful; see the notes after them.", "values": {"formation_energy_eV_per_atom": -2.297, "energy_above_hull_meV_per_atom": 20, "cohesive_energy_eV_per_atom": 5.3, "band_gap_eV": 0.44, "gap_is_direct": false, "least_direct_gap_eV": 0.7, "density_g_per_cm3": 5.66, "volume_Å3_per_atom": 11.52, "magnetic_order": "antiferromagnetic", "kind_of_order_is_decided_in_this_method": true, "net_moment_μB_per_formula_unit": 0.0, "formation_energy_with_spin_orbit_eV_per_atom": -2.305, "band_gap_with_spin_orbit_eV": 0.36, "dimensions_of_bonding": 3, "is_polar": false, "nearest_neighbours_Å": {"Ir–O": 1.92, "Mg–O": 2.03, "Ca–O": 2.32}, "neighbours": {"Ca": "12 O (5 at 2.32 to 2.42 and 7 at 2.79 to 3.18 Å) [distorted CaO₁₂ cuboctahedron]", "Mg": "6 O (4 at 2.03 and 2 at 2.06 Å) [MgO₆ octahedron, angles 86 to 94°]", "Ir": "6 O at 1.92 Å [IrO₆ octahedron]", "O1": "1 Ir at 1.92 Å, 1 Mg at 2.06 Å and 3 Ca (1 at 2.32 and 2 at 2.79 Å)", "O2": "1 Ir at 1.92 Å, 1 Mg at 2.03 Å and 4 Ca (2 at 2.41 to 2.42 and 2 at 3.04 to 3.10 Å)"}, "shortest_distances_of_other_pairs_Å": {"Ca–Ir": 3.27, "Ca–Mg": 3.29, "Ca–Ca": 3.75, "Mg–Ir": 3.85}, "lowest_mixture_of_other_formulas": [{"formula": "Ca3IrO6", "space_group": "R-3", "share_of_atoms": 0.667, "formation_energy_eV_per_atom": -2.364, "structure_is_from": "OQMD"}, {"formula": "MgO", "space_group": "Fm-3m", "share_of_atoms": 0.167, "formation_energy_eV_per_atom": -2.973, "structure_is_from": "the Materials Project"}, {"formula": "MgIr2O6", "space_group": "P4_2/mnm", "share_of_atoms": 0.15, "formation_energy_eV_per_atom": -1.348, "structure_is_by_analogy": true}, {"formula": "O2", "space_group": "C2/m", "share_of_atoms": 0.017, "formation_energy_eV_per_atom": -0.028, "structure_is_from": "the Materials Project"}], "energy_above_that_mixture_meV_per_atom": -22}, "structure": {"cell": {"a": 9.408, "b": 5.45, "c": 5.49, "beta": 125.09}, "sites": [["Ca", "4i", 0.2491, 0, 0.7332], ["Mg", "2a", 0, 0, 0], ["Ir", "2d", 0, 0.5, 0.5], ["O", "4i", 0.2602, 0, 0.1656], ["O", "8j", 0.0523, 0.2546, 0.3112]], "relaxed_in": "r²SCAN", "before_relaxation": {"source": "a calculated one from the Alexandria database", "space_group": "R-3", "cell": {"a": 5.573, "c": 13.335}, "sites": [["Ca", "6c", 0, 0, 0.2552], ["Mg", "3a", 0, 0, 0], ["Ir", "3b", 0, 0, 0.5], ["O", "18f", 0.0147, 0.4254, 0.2498]]}}, "notes_on_the_results": {"notes": ["The crystal's relaxation began in space group R-3 with 10 atoms in the primitive cell, and didn't keep that symmetry.", "Through its 12 O, Ca shares faces with 6 Ca, 4 Mg and 4 Ir, and corners with 12 Ca. Through its 6 O, Mg shares faces with 8 Ca, and corners with 6 Ir. Through its 6 O, Ir shares faces with 8 Ca, and corners with 6 Mg.", "The crystal lies 20 meV per atom above another structure of this formula, one from Alexandria in space group P2_1/c. That structure has a formation energy of −2.317 eV per atom and 11.5 Å³ per atom, and is listed with 20 atoms in its primitive cell. On its own mesh of k-points, that structure's gap is 0.5 eV in r²SCAN (a full calculation may find another magnetic order, and a gap that differs by about 1 eV).", "Without a U, the gap in r²SCAN of a compound with moments on an open d shell can be several times too narrow."]}, "run_times": {"relaxation_and_ground_state": ["The learned potential PET-MAD, first guess at the structure, which DFT may not use (10 atoms): 13 s on 4 vCPUs (AMD EPYC).", "r²SCAN single point, 5 runs (10 atoms): from 8 s (162 k-points, light settings) to 19 s (7×7×7 k-mesh, spin-polarised) on 4 vCPUs (AMD EPYC), summing to 57 s.", "r²SCAN single point, 8 runs (spin-polarised): from 7 s (20 atoms, 81 k-points, light settings) to 43 s (20 atoms, 392 k-points) on 16 vCPUs (AMD EPYC), summing to 2.1 min.", "r²SCAN relaxation, 3 runs (spin-polarised): from 9 s (10 atoms, 162 k-points, 6 steps) to 39 s (20 atoms, 180 k-points, 5 steps) on 16 vCPUs (AMD EPYC), summing to 86 s.", "r²SCAN single point with band energies, 3 runs (20 atoms, spin-polarised): from 14 s (60 k-points, bands at 12 k-points) to 44 s (168 k-points, bands at 276 k-points) on 16 vCPUs (AMD EPYC), summing to 85 s.", "r²SCAN+SOC single point with band energies (20 atoms, 60 k-points, bands at 12 k-points): 1.8 min on 16 vCPUs (AMD EPYC).", "Together these used 1.9 vCPU-hours."]}}